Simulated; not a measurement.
{"formula": "Ca3InH2", "space_group": "Cmcm", "property": "orbital make-up of the electronic states", "method": {"name": "r²SCAN, with Löwdin's projections of the states", "program": "our DFT code", "known_error": "In our tests on 61 crystals, our DFT code and VASP agreed within 0.05 eV on a centre and 1 point on a share nine times in ten, but another choice of orbitals often changes a share by 10 to 60% of itself, and typically moves a centre by 0.1 eV, or by 0.3 for an early metal's d and 0.7 for a metal's p."}, "notes": ["Our DFT code projects the states on free atoms' orbitals, made orthogonal by Löwdin's method, and our own script averages over energy, so counts and shares are approximate.", "A shell's centre is the mean energy of the middle 80% of its filled states, over all its element's atoms, and its marks are the means around their 10% and 90% points. Its count includes its share of the bonds, so a formally empty shell has one too.", "Energies are from the Fermi level, and states are counted down to −12 eV, or −17 for In 5s and In 5p. A shell may have gaps between its marks, so its centre is a mean and needn't be a level. Weight in a distant band can pull a mark far out, and the centre too.", "Densities of states are of both spins, and are converged to about 5%, except beside narrow peaks and in dips. Those at the Fermi level are averaged over about 0.1 eV, so beside a steep edge they take in its tail.", "The rest of the states lies in shells that aren't named, such as most elements' outer s, or in no orbital, as between the atoms. Most metals' empty p shells aren't projected on, so their neighbours' counts and shares take in part of that weight.", "The empty d shell of Ca is projected on for the shares, and not for the counts.", "The d shell of Ca is wide enough to take in part of the neighbours' states, so its weight at the Fermi level can be too high.", "These states are calculated without spin–orbit coupling, which would split In 5p."], "caution": "The crystal's structure or ground state is in some doubt; see the notes after the results.", "structure": {"cell": {"a": 8.928, "b": 11.462, "c": 5.345}, "sites": [["Ca", "4c", 0, 0.1081, 0.25], ["Ca", "8g", 0.2057, 0.3905, 0.25], ["In", "4c", 0, 0.6892, 0.25], ["H", "8e", 0.1499, 0, 0]], "relaxed_in": "r²SCAN", "starting_structure": "a calculated one, made by putting other elements into a structure from the Materials Project or the Crystallography Open Database and relaxing it with the learned potential PET-OMat"}, "values": {"filled_shells": {"In 5s": {"electrons_per_atom": 1.6, "centre_eV": -4.89, "lower_mark_eV": -5.7, "upper_mark_eV": -3.7}, "In 5p": {"electrons_per_atom": 3.5, "centre_eV": -0.81, "lower_mark_eV": -1.7, "upper_mark_eV": -0.2}, "H 1s": {"electrons_per_atom": 1.7, "centre_eV": -4.29, "lower_mark_eV": -5.5, "upper_mark_eV": -3.0}}, "states_at_the_fermi_level_per_eV_per_atom": 0.38, "mean_states_per_eV_per_atom_in_ranges_from_the_fermi_level": {"−1.5 to 0 eV": 0.47, "−0.3 to 0 eV": 0.56, "0 to 0.3 eV": 0.34, "0 to 1.5 eV": 0.29}, "shares_at_the_fermi_level_percent": {"In 5p": 53, "Ca 3d": 39, "H 1s": 1, "the rest": 6}, "states_at_the_fermi_level_per_eV_per_atom_of_its_element": {"Ca 3d": 0.3, "In 5s": 0.009, "In 5p": 1.21, "H 1s": 0.014}}, "ground_state": {"method": "r²SCAN", "program": "our DFT code", "energy_above_hull_meV_per_atom": 5, "magnetic_order": "ferromagnetic"}, "notes_on_the_results": {"notes": ["Within 1.5 eV of the Fermi level the density of states, per eV and atom and averaged over about 0.1 eV, is highest (0.68) at −0.30 eV. It stays above half of that from −1.68 to +0.28 eV, which reaches beyond those 1.5 eV. Within 1.5 eV of the Fermi level it is lowest (0.048) at +0.70 eV.", "The remaining notes are on the crystal's structure and ground state.", "DFT often gives a metal weak moments that the real one lacks, so this one's may not be real."]}, "run_times": {"this_property": ["Our DFT code, r²SCAN single point with density of states, 2 runs (12 atoms, 175 k-points, 1,200-point k-mesh for the density of states, spin-polarised): 74 to 79 s each on 16 vCPUs (Intel Xeon).", "Of these, the runs added for the analysis of the shells (methods run: r²SCAN) used 20 vCPU-minutes.", "Of these, the runs added for the analysis of the Fermi level (methods run: r²SCAN) used 21 vCPU-minutes.", "A calculation may also rest on runs that weren't added for it."]}}